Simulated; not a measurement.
{"formula": "Cs2Li2GeO4", "space_group": "P-1", "property": "Bader charges", "method": {"name": "r²SCAN, with Bader's analysis of the density", "program": "our DFT code", "known_error": "In our tests on over 100 crystals, our DFT code's and VASP's mean charges of an element differed by 0.01 e in the median, and by about 0.3 e at most, in perchlorates, where our DFT code's match a calculation with all the electrons."}, "notes": ["Sites are numbered by element in the order of the structure's list, and are given only where an element's atoms differ by 0.05 e or more.", "A Bader charge is not an oxidation state: in a salt it's usually smaller, and in an alloy it also counts how the atoms share the space.", "Our own script averages the atoms' charges, and gives any maximum of the density on a bond between two like atoms of a non-metal or metalloid to those atoms.", "The remaining notes are on the crystal's structure and ground state.", "The gap in r²SCAN is typically 20 to 30% too narrow, by our tests."], "values": {"mean_charges_e": {"Cs": 0.83, "Li": 0.89, "Ge": 2.34, "O": -1.45}, "charges_of_unlike_sites_e": {"O1": -1.47, "O2": -1.37, "O3": -1.49, "O4": -1.45}, "mean_basin_volumes_Å3": {"Cs": 32.8, "Li": 3.0, "Ge": 8.2, "O": 17.7}}, "structure": {"cell": {"a": 5.678, "b": 5.825, "c": 9.434, "alpha": 84.25, "beta": 76.22, "gamma": 86.99}, "sites": [["Cs", "2i", 0.0174, 0.1487, 0.2875], ["Cs", "2i", 0.2859, 0.7306, 0.016], ["Li", "2i", 0.1946, 0.5866, 0.4215], ["Li", "2i", 0.4322, 0.1835, 0.4397], ["Ge", "2i", 0.3615, 0.3182, 0.7054], ["O", "2i", 0.1426, 0.3599, 0.5958], ["O", "2i", 0.2353, 0.2006, 0.8826], ["O", "2i", 0.4063, 0.8608, 0.3988], ["O", "2i", 0.4811, 0.4291, 0.2902]], "relaxed_in": "r²SCAN", "starting_structure": "a measured one from the Crystallography Open Database"}, "ground_state": {"method": "r²SCAN", "program": "our DFT code", "energy_above_hull_meV_per_atom": 0, "magnetic_order": "none"}, "run_times": {"this_property": ["Our DFT code, r²SCAN single point with Bader charges (18 atoms, 144 k-points): 7 s on 16 vCPUs (AMD EPYC)."]}}